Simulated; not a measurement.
{"what": "The least recoil energy that knocks F off a surface, as in sputtering and in the ion step of plasma atomic layer etching", "surface": "aminated monoclinic HfO₂(001), with 3.8 bridging NH₂ and 3.8 bridging OH per nm², then modified (added HF: 1 in the cell, or 0.9 per nm²)", "kick": "It's given to the F atom, along the outward normal.", "series": "Other records change the material, its ending, the modifier, its coverage, the kicked atoms or the angle.", "method": "Born–Oppenheimer molecular dynamics in plane-wave PAW DFT, with r²SCAN in VASP, a cutoff of 400 eV and no dipole correction. It has Γ alone, Gaussian smearing of 0.08 eV, whose free energy it follows, and the PAW files F, H, Hf_pv, N and O.", "search": "The kicked atoms are given one common velocity, and the rest start still, at 0 K. Velocity Verlet moves them on VASP's forces, with no thermostat and a time step that keeps each move under about 0.1 Å. As bonds stretch, the electrons are solved again from spin-polarised starts, and a lower state is taken. A trial near the threshold then goes back to about where that state became the lower. The energy that it still gains is added to the outward motion of the kicked atoms and their ligands. A trial ends once the leading atom has turned back, or has come clear, with whatever it carries, by 2.5 Å more than the covalent radii's sum and at least 4 Å, or by 0.8 Å less once it's over the whole slab and pulled by under 0.2 eV/Å. One that does neither in 1.6 ps or 700 steps, or that nears the slab's next image, counts as not leaving. One that is clear counts as leaving if it has energy to spare. That is its kinetic energy along the normal, less the binding that remains and the numerical drift of the total energy, of which a hot molecule, or one with atoms that weren't kicked, is charged only its rise's share. The binding comes from the slab and the fragment calculated apart, each neutral and as it stands. Kicks are tried until one that takes it off and one that doesn't lie within 6%. That assumes that a stronger kick never does less, which can fail where the atom runs into others or can take them with it. Where that seemed likely, a weaker kick was tried too.", "limits": "This is one site and one direction, and counts only the first flight. What leaves is taken to be neutral, and the electrons stay in their lowest state that was found. Their total spin is free to change, which a real flight may be too quick for, and would then cost more. There are no vibrations, which would spread the threshold, and no spin–orbit coupling, which would lower it for a heavy open-shell atom. It isn't the ion energy at which sputtering begins, since an ion passes on only part of its energy, and that has to be turned outwards.", "check_against_measurements": "Three thresholds in r²SCAN were checked against electron-beam damage. A threshold's largest part is the energy to free an atom, which was checked by 24 elements' cohesive energies, without zero-point or spin–orbit terms. In r²SCAN those are a mean of 0.36 eV (6%) off, and the differences between elements 0.51 eV (25%), of which 94% have the right sign. The three thresholds meet the marks that were set beforehand, and those differences miss theirs, of 20%. Neither check has a surface of this sort, so it's unchecked.", "slab": "Hf₃₂FH₂₅N₈O₆₄, over 106 Å². The slab was cut from the bulk crystal, with 4 trilayers, of which the lowest is held. NH₃ was split on it, at places that were sought with the learned potential PET-MAD and ranked in r²SCAN+rVV10. Its back has the same ending, which is held too. The modified layer is the lowest, in r²SCAN+rVV10 in our DFT code, of those that learned potentials proposed after 4,791 trial structures. A plasma leaves a layer that is less ordered, and often thicker. A search found a rearranged form of the unmodified surface that r²SCAN+rVV10 puts 0.52 eV a cell lower, which wasn't used. Its lattice is r²SCAN+rVV10's, from our DFT code. Its free atoms were relaxed in r²SCAN in VASP, to a largest force of 0.04 eV/Å.", "threshold_in_r²SCAN": {"eV": 9.8, "between_eV": [9.649, 10.18], "found": "where the spare energy vanishes, by interpolation", "the_F_leaves_just_above_it_as": "F", "ratio_to_the_frozen_removal_energy": 1.31}, "doubts": ["Some of these results are doubtful; see the notes after them."], "the_kicked_atoms": {"about": "In r²SCAN, before the kick. Bonds are judged by distance, up to 1.25 times the covalent radii's sum, but none is counted between a compound's cations, and only one for an H on a non-metal. Bader's charges scatter by about 0.1 e between like atoms.", "kicked_mass_Da": 19.0, "depth_of_the_F_under_the_highest_atom_Å": 1.6, "bonds_to_the_rest_Å": {"F–Hf": [2.12, 2.17]}, "Bader_charges_e": {"the_kicked_F": -0.77, "mean_of_the_atoms_that_hold_it": {"Hf": 2.64}}, "the_slab's_gap_on_these_k_points_eV": 4.37}, "frozen_removal_energy": {"about": "The energy to take the kicked atoms far away with every atom frozen, theirs and the slab's, as single points on the r²SCAN structure. The slab and the free atoms are each neutral, and each the lowest that a few starting spins led to. The other methods start from r²SCAN's electronic states, and only rVV10 has long-range dispersion. Nothing relaxes, so it's more than a desorption energy.", "eV": {"r²SCAN": 7.45, "r²SCAN+rVV10": 7.53, "PBEsol": 7.65, "RPBE": 6.88, "HSE06": 7.19}, "the_methods": "agree that it costs energy", "spread_eV": 0.78, "spread_%_of_r²SCAN's": 10.4, "moments_in_r²SCAN_μB": {"free F": 1, "the slab that is left": 1.0}}, "trials_in_r²SCAN": [{"kick_eV": 9.649, "outcome": "F comes clear, but would fall back", "after_fs": 85, "steps_calculated": 68, "highest_rise_Å": 5.93, "kinetic_energy_along_the_normal_eV": 2.71, "binding_that_remains_eV": 2.73, "spare_eV": -0.18, "gained_by_changes_of_spin_state_eV": 0.01, "drift_of_the_total_energy_%_of_the_kick": 1.6}, {"kick_eV": 10.18, "outcome": "F leaves", "after_fs": 77, "steps_calculated": 65, "highest_rise_Å": 5.75, "kinetic_energy_along_the_normal_eV": 3.36, "binding_that_remains_eV": 2.75, "spare_eV": 0.47, "gained_by_changes_of_spin_state_eV": 0.02, "drift_of_the_total_energy_%_of_the_kick": 1.4}, {"kick_eV": 10.74, "outcome": "F leaves", "after_fs": 72, "steps_calculated": 64, "highest_rise_Å": 5.68, "kinetic_energy_along_the_normal_eV": 3.98, "binding_that_remains_eV": 2.75, "spare_eV": 1.11, "gained_by_changes_of_spin_state_eV": 0.02, "drift_of_the_total_energy_%_of_the_kick": 1.1}], "the_slowest_flight_that_left": {"about": "In r²SCAN, after the kick of 10.18 eV. The rise, the kinetic energy and the pull are along the normal, for the centre of mass of the kicked atoms with any ligands that hung on them, less any that have broken away. Their moment is that within the PAW spheres, which hold only part of it.", "columns": ["fs", "rise_Å", "kinetic_energy_eV", "the_cell's_potential_energy_eV", "pull_back_eV_per_Å", "moment_μB"], "rows": [[5.38, 0.54, 9.31, 0.89, 2.52, 0.0], [11.12, 1.07, 7.96, 2.18, 2.32, 0.0], [16.24, 1.52, 7.11, 2.93, 1.6, 0.0], [22.74, 2.06, 6.37, 3.55, 1.25, 0.0], [28.41, 2.51, 5.85, 3.89, 1.05, 0.0], [35.51, 3.04, 5.31, 4.16, 0.97, 0.0], [42.93, 3.57, 4.8, 4.47, 1.0, 0.0], [49.37, 4.01, 4.4, 4.84, 0.85, 0.0], [57.42, 4.54, 3.98, 5.12, 0.75, 0.0], [65.81, 5.06, 3.64, 5.29, 0.51, 0.0], [74.47, 5.58, 3.42, 5.6, 0.46, 0.18]], "hardest_pull_eV_per_Å": 2.6, "at_a_rise_of_Å": 0.72, "as_F_comes_clear": {"angle_from_the_normal_deg": 16, "kinetic_energy_of_its_sideways_motion_eV": 0.28, "kinetic_energy_of_the_slab_eV": 0.98, "largest_move_of_an_atom_of_the_slab_Å": 2.09}}, "least_energy_of_a_particle_that_could_give_the_kick": {"about": "By the kinematics of one elastic head-on collision, from the r²SCAN threshold. They hold only for one direct hit from behind the atom, as by an electron that has crossed a thin foil, and aren't thresholds for a plasma's ions.", "an_ion_eV": {"He": 17.0, "Ne": 9.81, "Ar": 11.2, "Kr": 16.3, "Xe": 22.2}, "an_electron_keV": 78.8}, "tests_of_the_method": {"The frozen removal energy in r²SCAN on a shifted 2×2 mesh": {"eV": 7.47, "difference_eV": 0.01, "difference_%": 0.2}}, "structure": {"about": "In Å, with atoms counted from 0.", "cell": [[10.179, 0.0, 0.0], [0.0, 10.368, 0.0], [0.0, 0.0, 27.0]], "symbols": ["H", "H", "H", "H", "H", "H", "H", "H", "N", "N", "N", "N", "O", "O", "O", "O", "H", "H", "H", "H", "O", "O", "O", "O", "Hf", "Hf", "Hf", "Hf", "Hf", "Hf", "Hf", "Hf", "O", "O", "O", "O", "O", "O", "O", "O", "O", "O", "O", "O", "Hf", "Hf", "Hf", "Hf", "O", "O", "O", "O", "O", "O", "O", "O", "Hf", "Hf", "Hf", "Hf", "O", "O", "O", "O", "O", "O", "O", "O", "Hf", "Hf", "Hf", "Hf", "O", "O", "H", "O", "O", "N", "N", "H", "H", "H", "F", "O", "O", "O", "O", "Hf", "Hf", "Hf", "Hf", "O", "O", "O", "O", "O", "O", "O", "O", "Hf", "Hf", "Hf", "Hf", "O", "O", "O", "O", "O", "O", "O", "O", "Hf", "Hf", "Hf", "Hf", "O", "O", "O", "O", "N", "N", "H", "H", "H", "H", "H", "H", "H", "H", "H"], "positions": [[9.374, 1.047, 2.0], [4.287, 6.232, 2.0], [9.374, 6.232, 2.001], [4.284, 1.05, 2.001], [3.101, 7.232, 2.486], [8.188, 2.046, 2.488], [8.187, 7.23, 2.488], [3.098, 2.048, 2.49], [3.769, 6.544, 2.813], [8.857, 1.359, 2.814], [8.856, 6.543, 2.814], [3.767, 1.36, 2.815], [9.518, 9.146, 3.258], [4.428, 9.146, 3.258], [4.429, 3.962, 3.258], [9.518, 3.962, 3.258], [0.519, 5.203, 3.366], [5.608, 0.019, 3.366], [0.518, 0.019, 3.366], [5.607, 5.203, 3.37], [1.146, 5.924, 3.638], [1.145, 0.739, 3.639], [6.234, 0.739, 3.64], [6.234, 5.924, 3.642], [2.993, 4.974, 4.156], [8.082, 4.974, 4.157], [8.082, 10.158, 4.157], [2.992, 10.158, 4.157], [10.161, 2.412, 4.382], [5.071, 7.597, 4.382], [5.071, 2.412, 4.382], [10.16, 7.596, 4.382], [1.775, 3.385, 4.637], [1.775, 8.568, 4.637], [6.864, 8.569, 4.637], [6.864, 3.384, 4.637], [3.574, 6.424, 5.47], [8.664, 1.239, 5.47], [8.663, 6.423, 5.471], [3.574, 1.24, 5.471], [4.03, 9.082, 5.783], [4.028, 3.897, 5.783], [5.879, 1.68, 6.302], [0.786, 6.874, 6.311], [7.542, 2.783, 6.643], [2.459, 7.961, 6.651], [4.7, 5.418, 7.105], [9.805, 0.215, 7.094], [6.39, 4.286, 7.367], [6.397, 9.477, 7.371], [3.137, 6.532, 8.041], [8.229, 1.335, 8.027], [8.7, 9.032, 8.329], [3.625, 3.863, 8.382], [0.353, 0.857, 8.97], [0.35, 6.043, 8.969], [2.052, 4.947, 9.27], [2.056, 10.128, 9.274], [4.289, 2.389, 9.729], [9.332, 7.544, 9.682], [5.959, 3.529, 10.064], [5.984, 8.704, 10.046], [2.763, 6.417, 10.598], [2.734, 1.24, 10.61], [8.314, 9.088, 10.929], [3.159, 3.932, 11.041], [5.096, 6.909, 11.608], [5.037, 1.733, 11.642], [6.671, 2.908, 11.994], [6.685, 8.127, 11.965], [9.061, 0.115, 12.301], [3.849, 5.484, 12.26], [5.535, 4.394, 12.713], [5.523, 9.575, 12.673], [6.707, 5.77, 13.174], [2.709, 6.903, 13.17], [7.34, 1.217, 13.152], [9.805, 11.07, 14.463], [3.141, 4.37, 14.196], [10.762, 11.425, 14.378], [9.233, 11.7, 15.02], [9.845, 10.17, 14.938], [8.037, 9.003, 13.419], [-1.058, 9.079, 5.771], [-1.058, 3.895, 5.772], [0.786, 1.691, 6.311], [-4.301, 6.865, 6.3], [2.459, 2.774, 6.653], [-2.638, 7.969, 6.647], [-0.378, 5.404, 7.096], [4.706, 0.232, 7.112], [1.338, 4.308, 7.345], [1.343, 9.497, 7.341], [-1.951, 6.524, 8.025], [3.138, 1.347, 8.047], [3.631, 9.049, 8.374], [-1.489, 3.842, 8.329], [-4.71, 0.927, 8.967], [-4.708, 6.113, 8.95], [-3.03, 4.966, 9.263], [-3.01, 10.163, 9.277], [-0.853, 2.345, 9.676], [4.299, 7.58, 9.717], [0.878, 3.441, 9.948], [0.902, 8.6, 9.926], [-2.327, 6.387, 10.596], [-2.338, 1.227, 10.611], [3.176, 9.116, 11.022], [-1.882, 3.881, 10.922], [-0.066, 6.848, 11.618], [-0.074, 1.672, 11.612], [1.567, 2.791, 11.866], [1.587, 7.933, 11.853], [3.801, 0.296, 12.272], [-1.182, 5.277, 12.208], [0.542, 4.288, 12.669], [0.604, 9.456, 12.614], [-2.759, 6.455, 13.148], [2.6, 1.681, 13.199], [3.303, 9.492, 14.234], [-2.103, 3.839, 13.591], [3.235, 8.469, 14.06], [4.081, 9.64, 14.875], [-2.651, 4.114, 14.402], [3.168, 3.341, 14.133], [3.735, 4.664, 14.969], [6.652, 0.499, 13.117], [-1.414, 3.16, 13.902], [2.181, 4.664, 14.387], [2.441, 9.802, 14.676]], "held_atoms": [0, 1, 2, 3, 4, 5, 6, 7, 8, 9, 10, 11, 12, 13, 14, 15, 16, 17, 18, 19, 20, 21, 22, 23, 24, 25, 26, 27, 28, 29, 30, 31, 32, 33, 34, 35, 36, 37, 38, 39], "kicked_atoms": [82], "direction_of_the_kick": [0, 0, 1], "moves_of_over_0.2_Å_by_the_end_of_the_trial_at_10.18_eV": {"O 64": [0.03, -0.07, 0.46], "H 74": [0.46, 0.47, 0.8], "N 77": [-0.53, -0.45, 0.44], "H 79": [-0.98, -1.55, 1.0], "H 80": [0.24, -0.21, 0.4], "H 81": [-1.56, 0.28, 0.18], "F 82": [0.43, 0.64, 5.75], "O 117": [0.23, 0.25, 0.13]}}, "notes_on_the_results": {"doubts": ["At 9.649 eV much binding remained where the trajectory stopped, 2.73 eV (28% of the kick). That usually means that the fragment still shares charge with the slab, which r²SCAN exaggerates. Any further loss to the slab is neglected.", "At 10.18 eV much binding remained where the trajectory stopped, 2.75 eV (27% of the kick). That usually means that the fragment still shares charge with the slab, which r²SCAN exaggerates. Any further loss to the slab is neglected."]}, "run_times": ["r²SCAN relaxation in VASP (130 atoms): 917 s on 32 vCPUs (AMD EPYC).", "single point in VASP (r²SCAN), 7 runs (129 to 130 atoms): 108 to 1,340 s each on 32 vCPUs (AMD EPYC, Intel Xeon).", "single points of a free atom or molecule in VASP, in several spin states (r²SCAN) (1 atoms): 45 s on 16 vCPUs (AMD EPYC).", "a leg of a r²SCAN trajectory in VASP, 6 runs (130 atoms): 3,249 to 4,919 s each on 32 vCPUs (AMD EPYC, Intel Xeon).", "single points in VASP (r²SCAN, r²SCAN+rVV10, PBEsol, RPBE), 2 runs (129 to 130 atoms): 241 to 433 s each on 32 vCPUs (AMD EPYC).", "single points of a free atom or molecule in VASP, in several spin states (r²SCAN, r²SCAN+rVV10, PBEsol, RPBE) (1 atoms): 59 s on 16 vCPUs (AMD EPYC).", "r²SCAN single point in VASP, with Bader's charges by critic2 (130 atoms): 123 s on 32 vCPUs (AMD EPYC).", "single points in VASP (r²SCAN, HSE06), 2 runs (129 to 130 atoms): 906 to 1,720 s each on 32 vCPUs (AMD EPYC, Intel Xeon).", "single points of a free atom or molecule in VASP, in several spin states (r²SCAN, HSE06) (1 atoms): 47 s on 16 vCPUs (AMD EPYC)."]}